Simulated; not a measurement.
{"material": "perovskite BaZrO₃ with 2 Nd for Ba and 1 Ba vacancy in 8 formula units, in the lowest arrangement found, stress-free", "wanted": "its permittivity, soft modes and gap, as a capacitor's dielectric", "series": ["perovskite BaMO₃ with 2 Nd for Ba and 1 Ba vacancy in 8 formula units, in the lowest arrangement found, stress-free: M changes", "perovskite BaZrO₃ with 2 M for Ba and 1 Ba vacancy in 8 formula units, in the lowest arrangement found, stress-free: M changes", "perovskite AZrO₃ with 2 Nd for A and 1 A vacancy in 8 formula units, in the lowest arrangement found, stress-free: A changes"], "method": "Plane-wave PAW DFT in VASP 6.6.1 (a patched build, r10), at 0 K and without spin, in a neutral periodic cell, Ba₅Nd₂Zr₈O₂₄. It has a cutoff of 600 eV, mostly the GW potentials, a correction for Pulay stress, and 8 k-points, moved a quarter of a step off Γ. The 4f shell of Nd is held in the core. The learned potential PET-MAD relaxed all 6 distinct arrangements of the added and missing atoms. It then searched for distortions from 190 shaken starts, and PBEsol relaxed its lowest 5 minima and went on from the lowest. The arrangements had two searches, of which the second and longer favoured symmetric ones, and replaced the first only if PBEsol put it 3 meV per formula unit lower. As the cell repeats, its added Nd atoms form endless rows of sites under 4 Å apart. Each functional relaxed the atoms and the lattice itself, and went on downhill wherever a vibration at Γ was unstable, alone or with a strain, whose stiffness was taken from the learned potential. So only distortions with this cell's period were tried. Force constants are by central differences: along all 114 directions in PBEsol, and along the soft and polar ones (21 in r²SCAN+rVV10 and 19 in the LDA) in the others, with PBEsol's between the rest. Optical permittivities and Born charges are by perturbation theory, which VASP doesn't have for meta-GGAs. So each permittivity that is labelled r²SCAN+rVV10 has that functional's structure and forces, but PBEsol's optical part and Born charges on that structure. For fields of 1 MV/cm, the atoms are relaxed at fixed strain under the field's forces on their zero-field Born charges, with the symmetry that the field leaves. Gaps are on a finer mesh through Γ. A hybrid's is for the r²SCAN+rVV10 structure, as PBEsol's gap there plus the hybrid's change from it on a coarse mesh. The dielectric-dependent hybrid is PBE0 with its share of exact exchange set to 1 over PBEsol's mean optical permittivity there.", "definitions": "Permittivities are relative and at fixed strain, for one domain with classical ions at 0 K, and have no part from moving walls, hopping defects or carriers. a, b and c are the conventional axes of the ideal perovskite structure, as this cell deforms them. Where it shears them, values along a, b and c are along the three perpendicular directions that lie nearest to them. A mean is a third of the trace. A numerical range is for every force constant being 0.1 eV/Å² stiffer or softer, and a permittivity is given as over a value where a direction that carries a dipole is too flat to resolve. The permittivity between two fields is the change in electric displacement over the change in field, each applied to the relaxed cell. An axis's soft mode is the lowest transverse vibration that gives at least a tenth of the ions' permittivity along it, or else the one that gives most. Where several give about a tenth, a slight change in the forces can change which that is. A negative frequency is an imaginary one. A polar distortion is one that allows a polarisation which the ions on their ideal sites wouldn't, and may be only a dopant's off-centring. Shifts are from the nearest ideal sites, less the anions' mean shift. Their polarisation has no part from the electrons, and includes that of the atoms that move around a dopant or vacancy, which isn't ferroelectricity. Space groups hold within 0.012 Å, and coordinations are Hoppe's effective ones. A cell's framework is the bonds of the cations on Zr's sites, up to 1.3 times each one's mean length. The cell counts as its phase while it keeps most of the ideal framework's bonds, gains few others, and keeps roughly its shape, so it may be tilted, distorted, or rebuilt around a dopant.", "known_errors": ["Against measurements, where the first method is judged by marks that were set beforehand. In these checks alone, a cell with any polar distortion counts as having a 1/ε of 0, since none of the measured crystals is ferroelectric.", "1/ε of zirconates, hafnates, scandates and like perovskites at room temperature, in r²SCAN+rVV10, PBEsol and the LDA: 22 values are off by a mean 10%, 13% and 11%, or with signs −2.5%, −8% and −2.3% (mark 20%). That passes.", "1/ε between undoped oxides or their axes, in r²SCAN+rVV10, PBEsol and the LDA: 20 changes are off by 23%, 24% and 26% of their mean size (mark 50%); the sign is right in 20, 20 and 20 of 20 (mark 80%). That passes. Scored again afterwards, with each polar cell's own permittivity: 20 changes are off by 24%, 26% and 26% of their mean size; the sign is right in 20, 19 and 20 of 20.", "1/ε with doping or alloying, in rutile, perovskites and MgO, where Al in rutile has only a sign, in r²SCAN+rVV10, PBEsol and the LDA: 7 changes are off by 132%, 122% and 136% of their mean size (mark 50%); the sign is right in 8, 5 and 7 of 10 (mark 80%). That misses. Scored again afterwards, with each polar cell's own permittivity: 7 changes are off by 62%, 72% and 63% of their mean size; the sign is right in 8, 6 and 7 of 10.", "The permittivity in a field has no check against measurements for such oxides.", "Undoped oxides' soft modes at room temperature, in r²SCAN+rVV10, PBEsol and the LDA: 11 values are off by a mean 17%, 27% and 15%, or with signs −14%, −27% and −9% (mark 15%). That misses.", "Undoped oxides' lattice constants at room temperature, in r²SCAN+rVV10, PBEsol and the LDA: 12 values are off by a mean 0.2%, 0.3% and 1.2%, or with signs −0.2%, −0.3% and −1.2% (mark 0.5%). That passes.", "Undoped oxides' optical permittivity, which for the first method is PBEsol's on its structure, in r²SCAN+rVV10, PBEsol and the LDA: 7 values are off by a mean 15%, 16% and 15%, or with signs 15%, 16% and 15% (mark 10%). That misses.", "Undoped oxides' gaps, mostly optical ones, in HSE06, the dielectric-dependent hybrid, r²SCAN+rVV10, PBEsol and the LDA: 18 values are off by a mean 8%, 6%, 29%, 42% and 40%, or with signs −2.6%, 3.0%, −29%, −42% and −40% (mark 10%); 11 changes are off by 38%, 20%, 38%, 48% and 43% of their mean size (mark 50%); the sign is right in 10, 11, 10, 9 and 10 of 11 (mark 80%). That passes.", "A ferroelectric cell's permittivity is that of one frozen domain. So a dopant or strain that makes it more polar can lower it here, and yet raise it at room temperature, by bringing the Curie point nearer. No such permittivity has a check against measurements.", "A finer k-mesh moved a soft mode's force constant by up to 0.1 eV/Å² in rutile, anatase and SrTiO₃, which is about 3% of a permittivity of 100, and 30% of one of 1,000. Equivalent axes can differ by as much. Four cases were repeated whole on finer meshes, which moved their gaps by under 1%.", "In the first 63 repeats in Quantum ESPRESSO, with other potentials, PBEsol's 1/ε differed by a median 3%. Soft crystals differed more: KTaO₃'s permittivity was about 330 here and 2,500 there, and BaO's 109 and 75.", "A doped cell is one arrangement, and not an average over them. So the arrangement, and the cell's shape, can decide the sign of a change, and of a trend with the share.", "The learned potential slightly favours polar forms. Of the first 135 cells that were searched again from another seed, two ended lower, by 1 and 4 meV per formula unit. "], "doubts": ["Some of these results are doubtful; see the notes after them."], "static_permittivity_along_a_b_c": {"r²SCAN+rVV10": [33.3, 32.8, 41.1], "PBEsol": [34.5, 34.0, 41.5], "LDA": [31.6, 31.1, 40.5]}, "mean_static_permittivity": {"r²SCAN+rVV10": 35.7, "PBEsol": 36.7, "LDA": 34.4}, "optical_permittivity_along_a_b_c": {"PBEsol on the r²SCAN+rVV10 structure": [4.91, 4.83, 4.9], "PBEsol": [4.91, 4.82, 4.9], "LDA": [4.9, 4.82, 4.89]}, "along c (the most polarisable axis in PBEsol)": {"static_permittivity's_numerical_range": {"r²SCAN+rVV10": [38.4, 46.0], "PBEsol": [39.2, 45.5], "LDA": [37.5, 47.0]}, "permittivity_between_fields_of_±1_MV_per_cm": {"r²SCAN+rVV10": 41.5, "PBEsol": 42.3, "LDA": 40.4}, "polarisation_gained_in_each_field_uC_per_cm2": {"r²SCAN+rVV10": [3.59, 3.59], "PBEsol": [3.66, 3.66], "LDA": [3.49, 3.49]}, "energy_stored_in_each_field_J_per_cm3": {"r²SCAN+rVV10": [1.81, 1.81], "PBEsol": [1.85, 1.85], "LDA": [1.74, 1.74]}}, "soft_mode_along_a_b_c_per_cm": {"r²SCAN+rVV10": [229, 84, 48], "PBEsol": [193, 219, 48], "LDA": [196, 225, 44]}, "its_share_of_the_ions'_permittivity": {"r²SCAN+rVV10": [0.2, 0.11, 0.2], "PBEsol": [0.12, 0.12, 0.14], "LDA": [0.11, 0.11, 0.21]}, "the_cell's_lowest_and_highest_optical_vibration_per_cm": {"PBEsol": [48, 783]}, "gap_eV": {"r²SCAN+rVV10": 4.04, "PBEsol": 3.53, "LDA": 3.54, "HSE06": 5.06, "dielectric-dependent hybrid": 5.4}, "dielectric-dependent_hybrid's_share_of_exact_exchange": 0.205, "space_group": {"r²SCAN+rVV10": "Pmm2, with a polar distortion", "PBEsol": "Pmm2, with a polar distortion", "LDA": "Pmm2, with a polar distortion"}, "a_b_c_A": {"r²SCAN+rVV10": [4.146, 4.141, 4.153], "PBEsol": [4.131, 4.131, 4.139], "LDA": [4.101, 4.1, 4.107]}, "angles_deg": {"r²SCAN+rVV10": [90.0, 90.0, 90.0], "PBEsol": [90.0, 90.0, 90.0], "LDA": [90.0, 90.0, 90.0]}, "volume_per_formula_unit_A3": {"r²SCAN+rVV10": 71.31, "PBEsol": 70.63, "LDA": 69.07}, "mean_polar_shift_of_Zr_along_a_b_c_A": {"r²SCAN+rVV10": [0.0, 0.066, 0.0], "PBEsol": [0.0, 0.076, 0.0], "LDA": [0.0, 0.074, 0.0]}, "polarisation_of_the_ions'_shifts_by_formal_charges_uC_per_cm2": {"r²SCAN+rVV10": 14.5, "PBEsol": 16.4, "LDA": 16.3}, "mean_angle_at_the_anions_that_join_octahedra_deg": {"r²SCAN+rVV10": 163.5, "PBEsol": 162.5, "LDA": 162.3}, "what_explains_them_in_r²SCAN+rVV10": {"by_element": {"Nd": {"mean_bond_A": 2.539, "shortest_bond_A": 2.418, "coordination": 7.3, "largest_shift_A": 0.53, "mean_PBEsol_born_charge_along_a_b_c_e": [3.97, 3.97, 3.95]}, "Ba": {"mean_bond_A": 2.88, "shortest_bond_A": 2.681, "coordination": 10.6, "largest_shift_A": 0.14, "mean_PBEsol_born_charge_along_a_b_c_e": [2.73, 2.67, 2.76]}, "Zr": {"mean_bond_A": 2.098, "shortest_bond_A": 2.048, "coordination": 5.9, "largest_shift_A": 0.08, "mean_PBEsol_born_charge_along_a_b_c_e": [6.0, 5.8, 5.93]}, "O": {"largest_shift_A": 0.55, "mean_PBEsol_born_charge_along_a_b_c_e": [-2.9, -2.82, -2.88]}}, "framework's_bonds": {"ideal": 48, "lost": 0, "new": 0}, "valence_edge": {"over_the_mean_potential_at_the_oxygen_cores_eV": 121.69, "elements'_shares": {"O": 0.97}}, "conduction_edge": {"over_the_mean_potential_at_the_oxygen_cores_eV": 125.73, "elements'_shares": {"Zr": 0.83, "O": 0.09, "Ba": 0.05}}}, "changes": {"from": "perovskite BaZrO₃, stress-free", "1000 over the mean static permittivity": {"r²SCAN+rVV10": 7.4, "PBEsol": 9.3, "LDA": 8.6, "methods_agree_on_the_sign": "yes"}, "the permittivity between fields of ±1 MV/cm along the most polarisable axis": {"r²SCAN+rVV10": -6.9, "PBEsol": -13.9, "LDA": -9.4, "methods_agree_on_the_sign": "yes"}, "the gap, in eV": {"r²SCAN+rVV10": 0.3, "PBEsol": 0.28, "LDA": 0.26, "HSE06": 0.31, "dielectric-dependent hybrid": 0.33, "methods_agree_on_the_sign": "yes"}}, "r²SCAN+rVV10_structure": {"cell_A": [[8.291, 0.0, 0.0], [0.0, 8.283, 0.0], [0.0, 0.0, 8.307]], "fractional_positions": {"Nd": "0.0000 0.0590 0.0000; 0.0000 0.5250 0.0000", "Ba": "0.0000 0.0110 0.5000; 0.0000 0.5013 0.5000; 0.5000 0.9895 0.0000; 0.5000 0.5023 0.0000; 0.5000 0.5117 0.5000", "Zr": "0.2545 0.2510 0.2536; 0.2545 0.2510 0.7464; 0.2493 0.7548 0.2502; 0.2493 0.7548 0.7498; 0.7455 0.2510 0.2536; 0.7455 0.2510 0.7464; 0.7507 0.7548 0.2502; 0.7507 0.7548 0.7498", "O": "0.1962 0.2827 0.0000; 0.0000 0.2530 0.2658; 0.2145 0.9991 0.2026; 0.2598 0.2352 0.5000; 0.0000 0.2530 0.7342; 0.2145 0.9991 0.7974; 0.2465 0.7090 0.0000; 0.0000 0.7092 0.2258; 0.2629 0.4977 0.2675; 0.2227 0.7621 0.5000; 0.0000 0.7092 0.7742; 0.2629 0.4977 0.7325; 0.8038 0.2827 0.0000; 0.5000 0.2385 0.2061; 0.7855 0.9991 0.2026; 0.7402 0.2352 0.5000; 0.5000 0.2385 0.7939; 0.7855 0.9991 0.7974; 0.7535 0.7090 0.0000; 0.5000 0.7552 0.2439; 0.7371 0.4977 0.2675; 0.7773 0.7621 0.5000; 0.5000 0.7552 0.7561; 0.7371 0.4977 0.7325"}}, "notes_on_the_results": {"doubts": ["In r²SCAN+rVV10, PBEsol and the LDA the cell is polar, so its permittivity may be a frozen ferroelectric's, and far from that at room temperature."]}, "run_times": ["a search with the learned potential PET-MAD (39 atoms): 238 s on 16 vCPUs (AMD EPYC).", "a search with the learned potential PET-MAD (39 atoms): 277 s on 32 vCPUs (Intel Xeon).", "PBEsol relaxation in VASP, 6 runs (39 atoms): 318 to 970 s each on 32 vCPUs (AMD EPYC, Intel Xeon).", "PBEsol forces on displaced atoms in VASP, 4 runs (39 atoms): 1,169 to 3,399 s each on 32 vCPUs (AMD EPYC).", "r²SCAN+rVV10 relaxation in VASP (39 atoms): 1,514 s on 32 vCPUs (Intel Xeon).", "PBEsol permittivity and Born charges by perturbation theory in VASP, 2 runs (39 atoms): 3,755 to 3,988 s each on 32 vCPUs (AMD EPYC, Intel Xeon).", "r²SCAN+rVV10 forces on displaced atoms in VASP, 6 runs (39 atoms): 662 to 2,173 s each on 32 vCPUs (AMD EPYC, Intel Xeon).", "r²SCAN+rVV10 relaxation under constant forces in VASP, 2 runs (39 atoms): 1,469 to 1,493 s each on 32 vCPUs (AMD EPYC, Intel Xeon).", "r²SCAN+rVV10 levels on a fine mesh in VASP (39 atoms): 852 s on 32 vCPUs (AMD EPYC).", "PBEsol relaxation under constant forces in VASP (39 atoms): 365 s on 32 vCPUs (AMD EPYC).", "PBEsol levels on a fine mesh in VASP, 2 runs (39 atoms): 355 to 605 s each on 32 vCPUs (AMD EPYC, Intel Xeon).", "LDA relaxation in VASP (39 atoms): 540 s on 32 vCPUs (AMD EPYC).", "LDA forces on displaced atoms in VASP, 2 runs (39 atoms): 273 to 1,669 s each on 32 vCPUs (AMD EPYC).", "LDA permittivity and Born charges by perturbation theory in VASP (39 atoms): 1,681 s on 32 vCPUs (AMD EPYC).", "LDA relaxation under constant forces in VASP (39 atoms): 232 s on 32 vCPUs (AMD EPYC).", "LDA levels on a fine mesh in VASP (39 atoms): 592 s on 32 vCPUs (AMD EPYC).", "HSE06 single point in VASP (39 atoms): 900 s on 32 vCPUs (AMD EPYC).", "dielectric-dependent hybrid single point in VASP (39 atoms): 1,014 s on 32 vCPUs (AMD EPYC)."]}